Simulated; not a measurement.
{"formula": "Eu2H3Br", "space_group": "P-3m1", "property": "orbital make-up of the electronic states", "method": {"name": "r²SCAN, with Löwdin's projections of the states", "program": "our DFT code", "known_error": "In our tests on 61 crystals, our DFT code and VASP agreed within 0.05 eV on a centre and 1 point on a share nine times in ten, but another choice of orbitals often changes a share by 10 to 60% of itself, and typically moves a centre by 0.1 eV, or by 0.3 for an early metal's d and 0.7 for a metal's p."}, "notes": ["Our DFT code projects the states on free atoms' orbitals, made orthogonal by Löwdin's method, and our own script averages over energy, so counts and shares are approximate.", "A shell's centre is the mean energy of the middle 80% of its filled states, over all its element's atoms, and its marks are the means around their 10% and 90% points. Its count includes its share of the bonds, so a formally empty shell has one too.", "Energies are from the valence-band top, and states are counted down to −12 eV, or −17 for Eu 5d and Br 4p. A shell may have gaps between its marks, so its centre is a mean and needn't be a level. Weight in a distant band can pull a mark far out, and the centre too.", "The shares of the highest filled and the lowest empty state are means over any states that are degenerate with them. Those within 0.3 eV can differ, since a flatter band nearby can outweigh that state.", "The rest of the states lies in shells that aren't named, such as most elements' outer s, or in no orbital, as between the atoms. Most metals' empty p shells aren't projected on, so their neighbours' counts and shares take in part of that weight.", "The d shell of Eu is wide enough to take in part of the neighbours' states, so its weight in the filled states can be too high.", "These states are calculated without spin–orbit coupling, which would split Br 4p and Eu 4f.", "The remaining notes are on the crystal's structure and ground state.", "r²SCAN can make the volume of a compound of divalent Eu 5% too small.", "r²SCAN puts europium's filled 4f states too high, so the real gap may be much wider than r²SCAN's.", "r²SCAN can choose the wrong magnetic order, or give one to a crystal that really has none."], "caution": "The crystal's structure or ground state is in some doubt; see the notes after the results.", "values": {"filled_shells": {"Eu 5d": {"electrons_per_atom": 1.3, "centre_eV": -5.12, "lower_mark_eV": -6.9, "upper_mark_eV": -2.6}, "Eu 4f": {"electrons_per_atom": 6.9, "centre_eV": -0.88, "lower_mark_eV": -1.0, "upper_mark_eV": -0.8}, "H 1s": {"electrons_per_atom": 1.1, "centre_eV": -4.94, "lower_mark_eV": -6.3, "upper_mark_eV": -3.6}, "Br 4p": {"electrons_per_atom": 5.3, "centre_eV": -6.42, "lower_mark_eV": -7.2, "upper_mark_eV": -5.6}}, "shares_within_0.3_eV_of_the_valence_band_top_percent": {"Eu 4f": 64, "H 1s": 21, "Eu 5d": 12, "the rest": 3}, "shares_within_0.3_eV_of_the_conduction_band_bottom_percent": {"Eu 5d": 75, "Eu 4f": 7, "Br 4p": 1, "H 1s": 1, "the rest": 16}, "shares_of_the_highest_filled_state_percent": {"Eu 4f": 61, "H 1s": 36, "Br 4p": 1, "the rest": 2}, "shares_of_the_lowest_empty_state_percent": {"Eu 5d": 74, "Eu 4f": 9, "the rest": 16}, "other_spins_edge_below_the_valence_band_top_eV": 2.13, "other_spins_edge_above_the_conduction_band_bottom_eV": 0.43, "top_and_bottom_have_opposite_spins": false}, "structure": {"cell": {"a": 4.06, "c": 7.079}, "sites": [["Eu", "2d", "1/3", "2/3", 0.1902], ["H", "1a", 0, 0, 0], ["H", "2d", "1/3", "2/3", 0.8522], ["Br", "1b", 0, 0, 0.5]], "relaxed_in": "r²SCAN", "starting_structure": "a calculated one from the Materials Project"}, "ground_state": {"method": "r²SCAN", "program": "our DFT code", "energy_above_hull_meV_per_atom": 0, "magnetic_order": "ferromagnetic", "kind_of_order_is_decided_in_this_method": false}, "notes_on_the_results": {"notes": ["The remaining notes are on the crystal's structure and ground state.", "The magnetic order is undecided, since the lowest states are too close to rank with confidence.", "The gap depends on the order: in r²SCAN and on the same k-points, another state, with opposed spins and no net moment, has a gap that is 0.27 eV wider."]}, "run_times": {"this_property": ["Our DFT code, r²SCAN single point with density of states (6 atoms, 256 k-points, 2,048-point k-mesh for the density of states, spin-polarised): 15 s on 16 vCPUs (AMD EPYC)."]}}